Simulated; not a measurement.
{"formula": "BaAgAu3", "space_group": "Cmcm", "property": "electric field gradients and quadrupole couplings", "method": {"name": "r²SCAN", "program": "dft", "known_error": "These runs use's own PAW data, which differ from the ground state's."}, "notes": ["The gradients are for atoms at rest. Vzz is the tensor's principal value of largest size. A coupling is the size of eQVzz/h, for the isotope's tabulated quadrupole moment Q (Stone, IAEA, INDC(NDS)-0833, 2021). A site's number counts its element's sites in the structure's order.", "Spin–orbit coupling is left out, which can move the gradients at and beside Au. In our tests it moved some heavy elements' by next to nothing, and Bi's in Bi₂Se₃ by over half."], "caution": "Some of these results are doubtful; see the notes after them.", "values": {"sites": {"Ba": {"Vzz_1e21_V_per_m2": 2.91, "asymmetry": 0.05, "isotope": "137Ba", "quadrupole_coupling_size_MHz": 16.6, "highest_NQR_line_MHz": 8.31}, "Ag": {"Vzz_1e21_V_per_m2": 3.56, "asymmetry": 0.61}, "Au1": {"Vzz_1e21_V_per_m2": -20.8, "asymmetry": 0.01, "Vzz_axis": "along b (towards a neighbouring Ag)", "isotope": "197Au", "quadrupole_coupling_size_MHz": 276, "highest_NQR_line_MHz": 138}, "Au2": {"Vzz_1e21_V_per_m2": 16.3, "asymmetry": 0.12, "Vzz_axis": "at 62° to its shortest bond (to Ag)", "isotope": "197Au", "quadrupole_coupling_size_MHz": 216, "highest_NQR_line_MHz": 108}}}, "structure": {"cell": {"a": 6.9, "b": 11.036, "c": 6.431}, "sites": [["Ba", "4c", 0, 0.2348, 0.25], ["Ag", "4c", 0, 0.9114, 0.25], ["Au", "4c", 0, 0.6665, 0.25], ["Au", "8e", 0.293, 0, 0]], "relaxed_in": "r²SCAN", "starting_structure": "a calculated one from the Alexandria database"}, "ground_state": {"method": "r²SCAN", "program": "dft", "energy_above_hull_meV_per_atom": 49, "magnetic_order": "none"}, "notes_on_the_results": {"notes": ["By Löwdin's projections in the DFT code, Au1's d orbitals hold 9.75 electrons, and dxy + dx²−y² − (dxz + dyz)/2 − dz² is 0.00, with z along the axis of Vzz; Au2's d orbitals hold 9.79 electrons, and dxy + dx²−y² − (dxz + dyz)/2 − dz² is 0.00, with z along the axis of Vzz. These counts move charge from anions to cations, so they compare only between sites with like neighbours, and to about 0.03 electron. A positive imbalance makes Vzz more positive, but uneven p orbitals, which aren't counted, often outweigh it.", "The gradient at Au1 and Au2 is less sure than the known error says. Those of linear gold(I) were 11 to 38% too small, and those of square-planar gold(III) up to 1.9 mm/s off, most of all where the measured one is near zero.", "At Ba and Ag, a coarser mesh of k-points may change the gradient by up to a quarter, or by 0.04 × 10²¹ V/m² where it is small."]}, "run_times": {"this_property": ["r²SCAN single point with electric field gradients (10 atoms, 1,680 k-points): 23 s on 16 vCPUs (Intel Xeon).", "r²SCAN single point with electric field gradients on a coarser k-mesh as a check (10 atoms, 720 k-points): 47 s on 4 vCPUs (Intel Xeon).", "r²SCAN single point (10 atoms, 392 k-points): 52 s on 4 vCPUs (AMD EPYC).", "Together these used 13 vCPU-minutes."]}}